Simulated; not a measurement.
{"formula": "C2H12Cl6N6Sn", "space_group": "C2/c", "property": "band gap", "method": {"name": "HSE06, without phonons or spin–orbit coupling, but for the values that name the coupling", "program": "dft", "known_error": "In our tests on crystals of molecules or rare-gas atoms, HSE06's gap was 2 to 4.6 eV narrower than our G₀W₀'s and 3.8 narrower than one measured band gap, though 0.3 above one edge of absorption."}, "notes": ["The change that spin–orbit coupling makes to the gap is from HSE06 made self-consistent with it.", "Coordinates of k are in the reciprocal axes of the conventional cell."], "structure": {"cell": {"a": 15.005, "b": 8.653, "c": 13.167, "beta": 122.63}, "sites": [["Sn", "4e", 0, 0.1494, 0.25], ["C", "8f", 0.1168, 0.3505, 0.6435], ["N", "8f", 0.0291, 0.3499, 0.6454], ["N", "8f", 0.1613, 0.2175, 0.6434], ["N", "8f", 0.1613, 0.4837, 0.6446], ["H", "8f", 0.0088, 0.2499, 0.862], ["H", "8f", -0.0071, 0.4497, 0.643], ["H", "8f", 0.1208, 0.1174, 0.6267], ["H", "8f", 0.1314, 0.4141, 0.15], ["H", "8f", 0.2202, 0.2172, 0.6275], ["H", "8f", 0.2283, 0.4861, 0.6439], ["Cl", "8f", 0.0778, 0.1496, 0.1275], ["Cl", "8f", 0.1267, 0.0488, 0.8811], ["Cl", "8f", 0.1255, 0.3528, 0.3755]], "relaxed_in": "r²SCAN+rVV10", "starting_structure": "a measured one from the Crystallography Open Database"}, "values": {"band_gap_eV": 4.13, "gap_type": "indirect", "valence_top_at": "zone-boundary point k = (0.5, 0.5, −0.5)", "conduction_bottom_at": "Γ", "least_direct_gap_eV": 4.18, "least_direct_gap_at": "Γ", "band_gap_with_spin_orbit_eV": 4.13, "least_direct_gap_with_spin_orbit_eV": 4.18}, "ground_state": {"method": "r²SCAN+rVV10", "program": "dft", "energy_above_hull_meV_per_atom": 23, "band_gap_eV": 3.15, "band_gap_with_spin_orbit_eV": 3.15, "magnetic_order": "none"}, "notes_on_the_results": {"notes": ["The remaining notes are on the crystal's structure and ground state.", "Its volume ends 6% smaller than in the measured structure from which it began. The calculation leaves out thermal and zero-point expansion."]}, "run_times": {"this_property": ["HSE06 single point with band energies (54 atoms, 12 k-points, bands at 4 k-points): 57 s on 32 vCPUs (Intel Xeon).", "HSE06 single point with band energies (54 atoms, 9 k-points, bands at 1 k-point): 29 s on 16 vCPUs (Intel Xeon).", "HSE06+SOC single point with band energies (54 atoms, 9 k-points, bands at 1 k-point): 1.9 min on 32 vCPUs (Intel Xeon).", "Together these used 98 vCPU-minutes."]}}